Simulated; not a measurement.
{"formula": "Sr3Ge2B6O16", "space_group": "P-1", "property": "lattice thermal conductivity", "of": {"temperature_K": 600}, "method": {"name": "the phonons' Boltzmann equation with three-phonon, four-phonon and isotope scattering, and wave-like tunnelling between branches, on forces from r²SCAN", "program": "The DFT code, phono3py 4.13 and FourPhonon 1.3, with our own scripts for the force constants", "known_error": "In our test of r²SCAN near 300 K on 44 crystals that are bonded in three dimensions, it lay typically 13% above single crystals' measured values and 50% above polycrystals', and one in ten was off by a factor of 2."}, "notes": ["The conductivity is a mean over directions, for the perfect lattice as it is at 0 K, whether or not that survives to this temperature.", "The force constants were fitted to the forces in 142 randomly displaced supercells, with Born charges found by perturbation theory with r²SCAN.", "The strongest bonds set the cubic forces' share, which says little of a loosely held atom.", "The carriers' medians are weighted by the heat that each mode carries, and that of the free path needn't be the product of the other two. These medians follow whichever modes still carry the heat, so more scattering can raise them.", "Branches are counted from the lowest at each wavevector.", "The phonons' mesh has 225 wavevectors, and a listed mode's share of the heat is that of all its equivalent wavevectors together. The modes nearest Γ also stand for the longer waves that the mesh misses, so their shares, and those of the lowest frequencies, depend on the mesh. The four-phonon rates are sampled at random, so the lifetime and share of a mode that is scattered mostly that way can be far off.", "Tunnelling between branches is in the conductivity, and is left out of the shares of the heat and of the medians.", "An element's sites are numbered in the order in which the structure lists them.", "Wavevectors q are in the reciprocal axes of the conventional cell.", "The remaining notes are on the crystal's structure and ground state.", "The gap in r²SCAN is typically 20 to 30% too narrow, by our tests."], "values": {"conductivity_W_per_m_K": 2.0, "conductivity_by_axis_W_per_m_K": {"a": 2.1, "b": 1.4, "c": 2.5}, "principal_conductivities_W_per_m_K": [1.4, 2.1, 2.5], "isotopically_pure_conductivity_W_per_m_K": 2.0, "conductivity_in_100_nm_grains_W_per_m_K": 1.8, "conductivity_by_axis_within_one_100_nm_grain_W_per_m_K": {"a": 1.9, "b": 1.3, "c": 2.2}, "frequency_below_which_heat_is_carried_in_100_nm_grains_cm-1": {"50%": 68, "90%": 298}, "percent_of_heat_by_the_lowest_three_branches_in_100_nm_grains": 63, "lattice_thermal_diffusivity_mm2_per_s": 0.64, "isochoric_heat_capacity_MJ_per_m3_K": 3.18, "heat_carriers": {"median_free_path_nm": 11, "median_speed_km_per_s": 3.1, "median_lifetime_ps": 3.3, "percent_of_heat_capacity_that_carries_half_the_heat": 0.52}, "frequency_below_which_heat_is_carried_cm-1": {"50%": 62, "90%": 261}, "percent_of_heat_by_frequency_cm-1": {"0 to 50": 34, "50 to 100": 39, "100 to 150": 10, "150 to 200": 5, "200 to 250": 3, "250 to 300": 2, "300 to 350": 2, "350 to 400": 1, "400 to 450": 1, "450 to 500": 0, "over 500": 5}, "percent_of_heat_by_branch": {"1": 23, "2": 24, "3": 21, "4": 3, "5": 2, "6": 1, "7 to 81": 26}, "modes_that_carry_the_most_heat": [{"branch": 3, "at": "q = (1/9, 0, 0)", "equivalent_wavevectors": 2, "frequency_cm-1": 49, "speed_km_per_s": 6.1, "lifetime_ps": 9.5, "percent_of_heat": 5.0}, {"branch": 3, "at": "q = (0, 0, 1/5)", "equivalent_wavevectors": 2, "frequency_cm-1": 56, "speed_km_per_s": 6.1, "lifetime_ps": 6.0, "percent_of_heat": 3.5}, {"branch": 1, "at": "q = (0, 0, 1/5)", "equivalent_wavevectors": 2, "frequency_cm-1": 26, "speed_km_per_s": 3.2, "lifetime_ps": 20, "percent_of_heat": 3.1}, {"branch": 2, "at": "q = (0, 0, 1/5)", "equivalent_wavevectors": 2, "frequency_cm-1": 35, "speed_km_per_s": 4.2, "lifetime_ps": 9.2, "percent_of_heat": 2.5}, {"branch": 3, "at": "q = (0, 1/5, 0)", "equivalent_wavevectors": 2, "frequency_cm-1": 51, "speed_km_per_s": 5.2, "lifetime_ps": 4.7, "percent_of_heat": 2.3}, {"branch": 3, "at": "q = (0, 1/5, 1/5)", "equivalent_wavevectors": 2, "frequency_cm-1": 68, "speed_km_per_s": 5.4, "lifetime_ps": 4.4, "percent_of_heat": 2.2}, {"branch": 2, "at": "q = (1/9, 0, 1/5)", "equivalent_wavevectors": 2, "frequency_cm-1": 39, "speed_km_per_s": 3.7, "lifetime_ps": 10, "percent_of_heat": 2.1}, {"branch": 3, "at": "q = (1/9, 0, 1/5)", "equivalent_wavevectors": 2, "frequency_cm-1": 65, "speed_km_per_s": 5.8, "lifetime_ps": 4.1, "percent_of_heat": 2.1}], "heat_capacity_weighted_anharmonic_linewidth_percent_of_frequency": 3.5, "cubic_forces_at_classical_thermal_displacements_percent_of_harmonic": 18, "four_phonon_percent_of_heat_carrying_phonons_scattering": 17, "tunnelling_percent_of_conductivity": 31}, "structure": {"cell": {"a": 5.005, "b": 7.343, "c": 8.483, "alpha": 76.49, "beta": 77.2, "gamma": 89.74}, "sites": [["Sr", "1a", 0, 0, 0], ["Sr", "2i", 0.0967, 0.593, 0.7575], ["Ge", "2i", 0.2991, 0.1856, 0.553], ["B", "2i", 0.2707, 0.7422, 0.3042], ["B", "2i", 0.46, 0.3117, 0.9606], ["B", "2i", 0.4611, 0.0903, 0.2409], ["O", "2i", 0.0293, 0.3074, 0.6406], ["O", "2i", 0.1869, 0.3216, 0.9883], ["O", "2i", 0.266, 0.1827, 0.3535], ["O", "2i", 0.2935, 0.9639, 0.6885], ["O", "2i", 0.3312, 0.9347, 0.2043], ["O", "2i", 0.3748, 0.6112, 0.1974], ["O", "2i", 0.3871, 0.704, 0.454], ["O", "2i", 0.409, 0.7719, 0.9147]], "relaxed_in": "r²SCAN", "starting_structure": "a measured one from the Crystallography Open Database"}, "ground_state": {"method": "r²SCAN", "program": "dft", "energy_above_hull_meV_per_atom": 0, "magnetic_order": "none"}, "notes_on_the_results": {"notes": ["The direction of the lowest principal value lies 2° from the normal to a and c.", "The conductivity would be 16% higher without four-phonon scattering, and unchanged in the relaxation-time approximation.", "Our own correction for the longest sound waves, which phono3py's mesh samples poorly, gives 12% of the conductivity.", "The grains' walls are taken to scatter every phonon. The conductivity in grains includes 0.64 W/(m K) of tunnelling, which was calculated again with the walls' scattering added to the modes' widths. The values by axis within one grain include tunnelling.", "Tunnelling isn't calculated again for the mean values without four-phonon scattering and with one isotope of each element, but is held at 0.64 W/(m K).", "By the fitted force constants, the lowest optical mode at Γ is 84 cm⁻¹, with 42% of its kinetic energy on O (12% on O5), 36% on Ge and 17% on Sr (17% on Sr2); and the lowest mode of the waves that double the cell, at q = (0, 1/2, 0), is 44 cm⁻¹, with 36% of its kinetic energy on Sr (24% on Sr1 and 13% on Sr2), 34% on O and 21% on Ge. A mode can be low because its atoms are heavy, so these shares needn't show which atom is held most loosely.", "A separate calculation of its harmonic spectrum, by frozen waves, found no imaginary mode at its own wavevectors."]}, "run_times": {"this_property": ["Drawing of randomly displaced supercells: 6 s on 4 vCPUs (Intel Xeon).", "r²SCAN single point, 144 runs: from 8 s (108 atoms, 2 k-points) to 29 s (135 atoms, 6 k-points) on 16 vCPUs (AMD EPYC), summing to 37 min.", "r²SCAN single point, 2 runs (81 atoms, 3 k-points): 19 to 23 s each on 4 vCPUs (AMD EPYC).", "r²SCAN DFPT permittivity and Born charges with their ground state (27 atoms, 36 k-points, further k-points of its own for the field's response): 20 s on 16 vCPUs (AMD EPYC).", "phono3py and FourPhonon, phonon Boltzmann transport with three-phonon scattering and randomly sampled four-phonon processes, after a fit of force constants to given forces (27 atoms, 225 three-phonon q-points): 34 min on 16 vCPUs (Intel Xeon).", "Together these used 19 vCPU-hours."]}}